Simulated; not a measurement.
{"material": "Al0.75Sc0.25N with Ca on 4.17% of the cation sites and Zr on 4.17% of the cation sites, stress-free", "series": ["Wurtzites with 2 Ca on cation sites and 2 Zr on cation sites, in a cell of 48 formula units, stress-free: the host changes", "Al0.75Sc0.25N with 2 X on cation sites and 2 Zr on cation sites, in a cell of 48 formula units, stress-free: the element X changes", "Al0.75Sc0.25N with 2 Ca on cation sites and 2 X on cation sites, in a cell of 48 formula units, stress-free: the element X changes", "Al0.75Sc0.25N with n Ca on cation sites and n Zr on cation sites, in a cell of 48 formula units, stress-free: the number n changes"], "method": "Plane-wave PAW DFT in our DFT code, with static nuclei, in a neutral periodic cell of 48 formula units, Al32Sc12Zr2Ca2N48. Structures were searched with the learned potential PET-MAD, which also proposed the steps, and relaxed on r²SCAN+rVV10's forces at the k-point (¼, ¼, ¼). Values in r²SCAN, PBEsol and LDA are each relaxed again in that functional, on its own lattice, and HSE06's are single points on the r²SCAN+rVV10 structures. Energies, gaps and charges are taken on four k-points that include Γ, after a search for lower electronic states, which also tries spin in the main method, and in the others if the gap is narrow. A gap is between the last filled and the first empty level there, a defect's included. The smooth cutoff is centred at 570 eV, or 510 eV in HSE06. The cell's size and c/a are free, and it keeps its hexagonal or cubic shape. The cations are in one fixed quasi-random arrangement. Coordinations are Hoppe's effective ones, with their weighted bond lengths. The layered structure is the wurtzite's own cell, relaxed with each column's mean buckling held at zero, so it needn't be a minimum. Rock salt and zinc blende have a quasi-random arrangement of their own. Two cells' levels are lined up by the mean electrostatic potential at their N atoms. There is no vibrational, surface or interface energy.", "known_errors": ["The checks against measurements give mean differences, for r²SCAN+rVV10 unless another method is named. Our marks were set beforehand. A value's is in brackets, and changes between compositions or stresses have to be within 50% of their size, with 80% going the right way.", "The lattice constant a, against AlScN and GaScN films: 0.8% off on 13 values (mark 1%); the changes are 31% off; 9 of 9 go the right way. This met our marks.", "The ratio c/a, against AlScN, AlBN, GaScN and ZnMgO films: 0.9% off on 20 values (mark 1.5%); the changes are 33% off; 12 of 12 go the right way. This met our marks.", "The HSE06 gap, against AlScN, AlBN, AlYN and ZnMgO films: 12% off on 13 values (mark 10%); the changes are 39% off; 7 of 8 go the right way. This missed our marks.", "The dopant's share past which rock salt is lower than wurtzite, against where it first appears in films: 33% off on 4 values (mark 25%). This missed our marks. It's 49% against 35 to 40% in AlScN, 37% against 58% in ZnMgO, and 19% against 30% in AlCrN.", "Other dopants weren't checked, nor the effects of vacancies or strain.", "VASP's r²SCAN+rVV10 differs by 1% on 7 energies (of 339 meV per formula unit on average).", "In undoped crystals, on 33 energies (of 350 meV per formula unit on average), the differences from the RPA are 3% for r²SCAN+rVV10, 5% for r²SCAN, 9% for PBEsol, 6% for LDA and 4% for HSE06.", "A doped cell's stress-free phases are searched twice, the second time harder. So a lower form may remain.", "Another quasi-random arrangement of the dopants changed 36 energies between phases by 5% on average, and 27 meV per formula unit at most."], "energy_over_the_wurtzite_phase_meV_per_formula_unit": {"layered hexagonal (held flat)": {"r²SCAN+rVV10": 98.0, "r²SCAN": 108.2, "PBEsol": 62.0, "LDA": 53.8, "HSE06": 95.5, "methods_agree_on_the_sign": "yes"}, "rock salt": {"r²SCAN+rVV10": 147.1, "r²SCAN": 192.4, "PBEsol": 68.9, "LDA": 47.6, "HSE06": 154.4, "methods_agree_on_the_sign": "yes"}, "zinc blende": {"r²SCAN+rVV10": 126.5, "r²SCAN": 125.1, "PBEsol": 118.3, "LDA": 122.6, "HSE06": 130.1, "methods_agree_on_the_sign": "yes"}}, "lowest_of_these": {"r²SCAN+rVV10": "wurtzite", "r²SCAN": "wurtzite", "PBEsol": "wurtzite", "LDA": "wurtzite", "HSE06": "wurtzite"}, "changes": {"from": "AlN with Sc on 25% of the cation sites, stress-free", "the layered hexagonal (held flat) phase's energy over the wurtzite phase's, in meV per formula unit": {"r²SCAN+rVV10": -13.6, "r²SCAN": -14.1, "PBEsol": -12.8, "LDA": -12.6, "HSE06": -14.2, "methods_agree_on_the_sign": "yes"}, "the rock salt phase's energy over the wurtzite phase's, in meV per formula unit": {"r²SCAN+rVV10": -10.6, "r²SCAN": -10.0, "PBEsol": -5.6, "LDA": -5.8, "HSE06": -5.9, "methods_agree_on_the_sign": "yes"}, "the zinc blende phase's energy over the wurtzite phase's, in meV per formula unit": {"r²SCAN+rVV10": 26.7, "r²SCAN": 26.2, "PBEsol": 24.9, "LDA": 26.1, "HSE06": 26.4, "methods_agree_on_the_sign": "yes"}, "the wurtzite phase's gap, in eV": {"r²SCAN+rVV10": -0.68, "r²SCAN": -0.71, "PBEsol": -0.56, "LDA": -0.54, "HSE06": -0.7, "methods_agree_on_the_sign": "yes"}, "the wurtzite phase's last filled and first empty levels, in eV": {"HSE06": [0.34, -0.36]}}, "phases": {"wurtzite": {"search": "PET-MAD relaxed 51 starts, of which 51 kept this phase, and r²SCAN+rVV10 refined 2.", "r²SCAN+rVV10": {"a_A": 3.273, "c_A": 5.025, "c_over_a": 1.535, "mean_u": 0.3945, "least_and_most_buckling_of_a_column_A": [0.32, 0.64], "volume_per_cation_site_A3": 23.31, "by_element": {"Al": {"coordination": 4.0, "bond_A": 1.907, "bader_charge_e": 2.49}, "Zr": {"coordination": 4.1, "bond_A": 2.064, "bader_charge_e": 2.29}, "Sc": {"coordination": 4.0, "bond_A": 2.083, "bader_charge_e": 1.88}, "Ca": {"coordination": 4.1, "bond_A": 2.261, "bader_charge_e": 1.43}, "N": {"coordination": 3.7, "bond_A": 1.947, "bader_charge_e": -2.29}}}, "r²SCAN": {"a_A": 3.276, "c_A": 5.039}, "PBEsol": {"a_A": 3.279, "c_A": 5.007}, "LDA": {"a_A": 3.255, "c_A": 4.956}, "gap_eV": {"r²SCAN+rVV10": 3.25, "r²SCAN": 3.26, "PBEsol": 2.87, "LDA": 2.86, "HSE06": 4.11}}, "layered hexagonal (held flat)": {"r²SCAN+rVV10": {"a_A": 3.444, "c_A": 4.312, "c_over_a": 1.252, "mean_u": 0.5, "least_and_most_buckling_of_a_column_A": [0.0, 0.0], "volume_per_cation_site_A3": 22.15, "by_element": {"Al": {"coordination": 4.5, "bond_A": 1.974, "bader_charge_e": 2.51}, "Zr": {"coordination": 4.8, "bond_A": 2.099, "bader_charge_e": 2.31}, "Sc": {"coordination": 4.8, "bond_A": 2.115, "bader_charge_e": 1.88}, "Ca": {"coordination": 4.9, "bond_A": 2.253, "bader_charge_e": 1.39}, "N": {"coordination": 4.4, "bond_A": 2.015, "bader_charge_e": -2.3}}}, "r²SCAN": {"a_A": 3.449, "c_A": 4.319}, "PBEsol": {"a_A": 3.45, "c_A": 4.298}, "LDA": {"a_A": 3.424, "c_A": 4.258}, "gap_eV": {"r²SCAN+rVV10": 2.0, "r²SCAN": 2.02, "PBEsol": 1.6, "LDA": 1.54, "HSE06": 2.8}, "last_filled_and_first_empty_levels'_shifts_from_the_wurtzite_phase_eV": {"HSE06": [0.98, -0.33]}}, "rock salt": {"search": "PET-MAD relaxed 51 starts, of which 51 kept this phase, and r²SCAN+rVV10 refined 2.", "r²SCAN+rVV10": {"a_A": 4.236, "volume_per_cation_site_A3": 19.0, "by_element": {"Al": {"coordination": 5.8, "bond_A": 2.072, "bader_charge_e": 2.52}, "Sc": {"coordination": 5.9, "bond_A": 2.171, "bader_charge_e": 1.89}, "Ca": {"coordination": 5.9, "bond_A": 2.277, "bader_charge_e": 1.36}, "Zr": {"coordination": 5.9, "bond_A": 2.162, "bader_charge_e": 2.39}, "N": {"coordination": 5.7, "bond_A": 2.101, "bader_charge_e": -2.31}}}, "r²SCAN": {"a_A": 4.242}, "PBEsol": {"a_A": 4.234}, "LDA": {"a_A": 4.199}, "gap_eV": {"r²SCAN+rVV10": 1.59, "r²SCAN": 1.61, "PBEsol": 1.12, "LDA": 1.05, "HSE06": 2.39}, "last_filled_and_first_empty_levels'_shifts_from_the_wurtzite_phase_eV": {"HSE06": [1.02, -0.7]}}, "zinc blende": {"search": "PET-MAD relaxed 51 starts, of which 51 kept this phase, and r²SCAN+rVV10 refined 2.", "r²SCAN+rVV10": {"a_A": 4.55, "volume_per_cation_site_A3": 23.55, "by_element": {"Al": {"coordination": 4.0, "bond_A": 1.914, "bader_charge_e": 2.48}, "Sc": {"coordination": 3.9, "bond_A": 2.067, "bader_charge_e": 1.86}, "Ca": {"coordination": 4.0, "bond_A": 2.241, "bader_charge_e": 1.41}, "Zr": {"coordination": 4.0, "bond_A": 2.069, "bader_charge_e": 2.27}, "N": {"coordination": 3.8, "bond_A": 1.952, "bader_charge_e": -2.27}}}, "r²SCAN": {"a_A": 4.557}, "PBEsol": {"a_A": 4.552}, "LDA": {"a_A": 4.515}, "gap_eV": {"r²SCAN+rVV10": 2.82, "r²SCAN": 2.85, "PBEsol": 2.37, "LDA": 2.38, "HSE06": 3.57}, "last_filled_and_first_empty_levels'_shifts_from_the_wurtzite_phase_eV": {"HSE06": [0.12, -0.42]}}}, "r²SCAN+rVV10_structure_of_the_wurtzite_phase": {"cell_A": [[9.819, 0.0, 0.0], [0.0, 11.338, 0.0], [0.0, 0.0, 10.049]], "fractional_positions": {"Al": "0.0011 0.0018 0.0026; 0.1625 0.2458 0.0095; 0.9991 0.1610 0.2511; 0.1609 0.4048 0.2516; 0.9938 0.9985 0.5008; 0.1543 0.2485 0.4973; 0.9960 0.1553 0.7552; 0.9994 0.4922 0.0062; 0.1594 0.9230 0.2576; 0.9978 0.5042 0.5017; 0.1567 0.7537 0.5126; 0.9893 0.6731 0.7523; 0.1602 0.9205 0.7473; 0.3334 0.1735 0.2653; 0.5049 0.4094 0.2634; 0.5098 0.2466 0.5012; 0.3336 0.4950 0.0168; 0.5017 0.7583 0.9983; 0.5081 0.9246 0.2580; 0.5089 0.7559 0.5045; 0.5013 0.9163 0.7466; 0.8416 0.2405 0.0023; 0.6674 0.1624 0.2563; 0.6735 0.9972 0.5045; 0.8345 0.2377 0.5019; 0.6734 0.1561 0.7498; 0.8324 0.7596 0.9980; 0.8322 0.9245 0.2533; 0.6702 0.5069 0.5029; 0.8356 0.7532 0.5073; 0.6721 0.6852 0.7533; 0.8397 0.9175 0.7495", "Zr": "0.1655 0.4142 0.7549; 0.8353 0.4086 0.7341", "Sc": "0.1613 0.7530 0.9810; 0.3249 0.9986 0.0128; 0.4992 0.2482 0.0002; 0.3323 0.9944 0.4797; 0.3310 0.1583 0.7360; 0.4998 0.4147 0.7360; 0.3352 0.6797 0.2388; 0.3289 0.5012 0.4737; 0.3401 0.6722 0.7426; 0.6718 0.9931 0.9933; 0.8322 0.4058 0.2591; 0.6665 0.6762 0.2474", "Ca": "0.0020 0.6716 0.2429; 0.6692 0.5072 0.9884", "N": "0.0000 0.0026 0.1942; 0.1660 0.2422 0.2003; 0.9971 0.1614 0.4407; 0.1450 0.4089 0.4438; 0.9988 0.9998 0.6893; 0.1448 0.2437 0.6868; 0.0035 0.1634 0.9459; 0.1686 0.4150 0.9614; 0.0060 0.4788 0.1896; 0.1806 0.7788 0.1787; 0.9980 0.6665 0.4695; 0.1450 0.9099 0.4449; 0.0025 0.5131 0.6927; 0.1523 0.7565 0.7091; 0.9796 0.6534 0.9454; 0.1545 0.9290 0.9324; 0.3336 0.0077 0.2330; 0.5015 0.2470 0.2137; 0.3309 0.1838 0.4576; 0.5163 0.4113 0.4585; 0.3315 0.9824 0.6895; 0.5177 0.2367 0.6904; 0.3183 0.1696 0.9444; 0.4736 0.4137 0.9369; 0.3326 0.4845 0.2161; 0.5010 0.7735 0.1859; 0.3322 0.6879 0.4588; 0.5205 0.9131 0.4447; 0.3264 0.4998 0.6799; 0.5150 0.7596 0.6902; 0.3466 0.6566 0.9595; 0.4897 0.9139 0.9337; 0.6664 0.0054 0.2020; 0.8328 0.2316 0.1928; 0.6707 0.1615 0.4467; 0.8334 0.4118 0.4773; 0.6704 0.9952 0.6983; 0.8357 0.2272 0.6887; 0.6817 0.1691 0.9364; 0.8604 0.3959 0.9364; 0.6578 0.4950 0.2149; 0.8225 0.7755 0.1820; 0.6710 0.6696 0.4570; 0.8338 0.9171 0.4458; 0.6712 0.5197 0.7018; 0.8349 0.7578 0.6956; 0.6669 0.7002 0.9387; 0.8536 0.9163 0.9356"}}, "run_times": ["one phase's search with PET-MAD, and its r²SCAN+rVV10 relaxations in our DFT code, 6 runs (96 atoms): 77 to 166 s each on 8 vCPUs (AMD EPYC, Intel Xeon).", "one route's r²SCAN+rVV10 relaxations and elastic bands in our DFT code, with starts and steps from PET-MAD (96 atoms): 506 s on 8 vCPUs (AMD EPYC).", "r²SCAN+rVV10 single points in our DFT code, with a search for lower electronic states and Bader charges (96 atoms): 1,410 s on 8 vCPUs (Intel Xeon).", "the phases, bands and saddle relaxed again in r²SCAN, in our DFT code, with steps from PET-MAD (96 atoms): 511 s on 8 vCPUs (AMD EPYC).", "r²SCAN single points in our DFT code, with a search for lower electronic states (96 atoms): 382 s on 8 vCPUs (AMD EPYC).", "the phases, bands and saddle relaxed again in PBEsol, in our DFT code, with steps from PET-MAD (96 atoms): 490 s on 8 vCPUs (Intel Xeon).", "PBEsol single points in our DFT code, with a search for lower electronic states (96 atoms): 73 s on 8 vCPUs (AMD EPYC).", "the phases, bands and saddle relaxed again in LDA, in our DFT code, with steps from PET-MAD (96 atoms): 501 s on 8 vCPUs (Intel Xeon).", "LDA single points in our DFT code, with a search for lower electronic states (96 atoms): 67 s on 8 vCPUs (AMD EPYC).", "HSE06 single points in our DFT code, with a search for lower electronic states (96 atoms): 39 s on one H100."]}